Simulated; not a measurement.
{"formula": "TlF", "space_group": "Pbcm", "property": "lattice thermal conductivity", "of": {"temperature_K": 300}, "method": {"name": "the phonons' Boltzmann equation with three-phonon, four-phonon and isotope scattering, and wave-like tunnelling between branches, on forces from r²SCAN+rVV10", "program": "The DFT code, phono3py 4.13 and FourPhonon 1.3, with our own scripts for the force constants", "known_error": "In our tests near 300 K, some in PBEsol, crystals that were too anharmonic for this method or had imaginary modes came out at 0.3 to 4 times the measured value."}, "notes": ["Wavevectors q are in the reciprocal axes of the conventional cell.", "The vibrations are calculated without spin–orbit coupling, which can shift them with such heavy atoms.", "The remaining notes are on the crystal's structure and ground state.", "Without spin–orbit coupling, the gap in r²SCAN+rVV10 of a halide of Tl or Pb is typically about 10% too narrow.", "With spin–orbit coupling a gap in r²SCAN+rVV10 is usually too narrow, so it needn't be nearer the real one than the gap without."], "caution": "Some of these results are doubtful; see the notes after them.", "values": {"conductivity_W_per_m_K": null}, "structure": {"cell": {"a": 6.051, "b": 5.384, "c": 5.022}, "sites": [["Tl", "4d", 0.2384, 0.0132, 0.25], ["F", "4d", 0.3637, 0.5689, 0.25]], "relaxed_in": "r²SCAN+rVV10", "starting_structure": "a measured one from the Crystallography Open Database"}, "ground_state": {"method": "r²SCAN+rVV10", "program": "dft", "energy_above_hull_meV_per_atom": 0, "magnetic_order": "none"}, "notes_on_the_results": {"notes": ["The conductivity isn't settled, since in displacements as large as thermal motion's at 300 K the cubic forces are 33.7% of the harmonic ones, and we trust force constants of the lattice at rest only up to 30%. The fitted force constants give no imaginary phonon.", "Its phonons' widths are on average 11.0% of their frequencies, where we trust this perturbation theory only up to 8%. The solution itself came to 1.12 W/(m K), as a mean over directions. That and the figures below may be far off, and count as no values. In our tests, crystals that were too anharmonic mostly came out at 0.4 to 0.9 times their measured conductivities, but CuI at 4 times. The force constants were fitted to the forces in 140 randomly displaced supercells, with Born charges found by perturbation theory with r²SCAN.", "By direction, the solution came to 0.71 W/(m K) along a, 1.19 along b and 1.45 along c. The lowest isn't settled, since much of it is tunnelling between modes, which this method overestimates across weakly bound layers or chains.", "The heat capacity is 1.95 MJ/(m³ K). In displacements as large as classical thermal motion's, the cubic forces are 34% of the harmonic ones. The strongest bonds set that figure, which says little of a loosely held atom. Over all the modes, most of which carry little heat, the phonons' widths are on average 11.0% of their frequencies. Four-phonon collisions make 18% of the scattering of those that carry the heat.", "Half of the heat is carried by phonons below 31 cm⁻¹, and nine tenths below 200, in a spectrum that reaches 343. Half is carried by free paths of over 4.6 nm, in modes that hold 4.5% of the heat capacity. Half is carried by phonons that are faster than 1.1 km/s, and half by those that live longer than 5.1 ps. These medians follow whichever modes still carry the heat, so more scattering can raise them.", "By frequency, in steps of 50 cm⁻¹ from zero, the shares of the heat are 70, 11, 3, 5, 4 and 5%, with 1% above 300. By branch, counted from the lowest at each wavevector, the first 6 carry 17, 22, 20, 4, 3 and 3%, and the other 18 together 31%.", "These are the 8 modes with the largest shares of the heat on this mesh of 1,573 wavevectors, each with its number of equivalent wavevectors, its frequency, speed and lifetime, and their joint share: branch 3 at q = (1/11, 0, 0), ×2, 9 cm⁻¹, 1.8 km/s, 88 ps, 1.8%; branch 3 at q = (1/11, 1/11, 1/13), ×8, 18 cm⁻¹, 2.0 km/s, 18 ps, 1.6%; branch 3 at q = (0, 1/11, 1/13), ×4, 17 cm⁻¹, 2.2 km/s, 21 ps, 1.2%; branch 3 at q = (1/11, 1/11, 0), ×4, 13 cm⁻¹, 1.7 km/s, 32 ps, 1.0%; branch 3 at q = (0, 1/11, 0), ×2, 10 cm⁻¹, 1.8 km/s, 37 ps, 0.9%; branch 2 at q = (0, 1/11, 0), ×2, 7 cm⁻¹, 1.3 km/s, 73 ps, 0.8%; branch 2 at q = (1/11, 1/11, 1/13), ×8, 10 cm⁻¹, 1.1 km/s, 30 ps, 0.8%; branch 2 at q = (1/11, 1/11, 0), ×4, 9 cm⁻¹, 1.2 km/s, 46 ps, 0.7%. The modes nearest Γ also stand for the longer waves that the mesh misses, so their shares, and those of the lowest frequencies, depend on the mesh. The four-phonon rates are sampled at random, so the lifetime and share of a mode that is scattered mostly that way can be far off.", "It would be 20% higher without four-phonon scattering, the same with one isotope of each element, and 1% lower by relaxation times, which treat every collision as resisting the flow. Tunnelling between modes gives 19% of it, or 0.21 W/(m K), which is left out of the shares of the heat above. Our own correction for the longest sound waves, which phono3py's mesh samples poorly, gives 5% of the conductivity. In grains of 100 nm, whose walls scatter every phonon, it is 1.01 W/(m K), or 90% as much. That includes 0.21 W/(m K) of tunnelling, which was calculated again with the walls' scattering added to the modes' widths. Of the heat in those grains, tunnelling aside, half is carried below 34 cm⁻¹ and nine tenths below 229, and the lowest three branches carry 54%. Tunnelling isn't calculated again for the mean values without four-phonon scattering and with one isotope of each element, but is held at 0.21 W/(m K).", "By the fitted force constants, the lowest optical mode at Γ is 41 cm⁻¹, moving the atoms mostly along b, with 97% of its kinetic energy on Tl; and the lowest mode of the waves that double the cell, at q = (1/2, 0, 0), is 19 cm⁻¹, moving the atoms mostly along b, with 91% of its kinetic energy on Tl. Under 40 cm⁻¹ the fit can be off by tens of cm⁻¹, and can hide a weak instability. A mode can be low because its atoms are heavy, so these shares needn't show which atom is held most loosely.", "At 300 K its phonons are strongly damped. Heat then also shifts their frequencies, which is left out, and can change the value by a third or more.", "A separate calculation of its harmonic spectrum, by frozen waves, found no imaginary mode at its own wavevectors.", "The remaining notes are on the crystal's structure and ground state.", "Its volume ends 6% smaller than in the measured structure from which it began. The calculation leaves out thermal and zero-point expansion."]}, "run_times": {"this_property": ["Drawing of randomly displaced supercells: 1 s on 4 vCPUs (Intel Xeon).", "r²SCAN+rVV10 single point, 44 runs: from 6 s (40 atoms, 6 k-points) to 11 s (40 atoms, 2×2×2 k-mesh) on 16 vCPUs (AMD EPYC), summing to 5.8 min.", "r²SCAN+rVV10 single point, 100 runs: from 7 s (24 atoms, 6 k-points) to 19 s (32 atoms, 2×2×2 k-mesh) on 4 vCPUs (AMD EPYC), summing to 22 min.", "r²SCAN DFPT permittivity and Born charges with their ground state (8 atoms, 54 k-points, further k-points of its own for the field's response): 27 s on 4 vCPUs (AMD EPYC).", "phono3py and FourPhonon, phonon Boltzmann transport with three-phonon scattering and randomly sampled four-phonon processes, after a fit of force constants to given forces (8 atoms, 1,573 three-phonon q-points): 6.5 min on 16 vCPUs (AMD EPYC).", "Together these used 4.7 vCPU-hours."]}}